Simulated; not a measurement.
{"formula": "BaMgPd", "space_group": "Pnma", "property": "plasma frequency and Fermi velocity", "method": {"name": "r²SCAN", "program": "The DFT code and BoltzTraP2 26.3.1", "known_error": "In our tests on 28 metals, its plasma frequencies missed the measured ones by 13% in the median and were mostly too high, most of all in the magnets Fe and FeSn, at 1.7 and 2.6 times the measured."}, "notes": ["BoltzTraP2 interpolated the bands from 288 irreducible k-points. The sums over the Fermi surface are at 300 K, without spin–orbit coupling. The plasma frequency is Drude's, unscreened. All electrons are taken to have one mean free path λ, which isn't calculated. Correlations that make electrons heavier are left out."], "caution": "The crystal's structure or ground state is in some doubt; see the notes after the results.", "structure": {"cell": {"a": 7.925, "b": 4.54, "c": 9.251}, "sites": [["Ba", "4c", 0.0333, 0.25, 0.1797], ["Mg", "4c", 0.127, 0.25, 0.5512], ["Pd", "4c", 0.2865, 0.25, 0.8915]], "relaxed_in": "r²SCAN", "starting_structure": "a calculated one from the Alexandria database"}, "values": {"plasma_frequency_eV": 3.14, "rms_fermi_velocity_1e5_m_per_s": 5.0, "resistivity_times_mean_free_path_1e-16_ohm_m2": 26.6, "lowest_plasma_frequency_eV": 2.84, "highest_plasma_frequency_eV": 3.45, "resistivity_times_mean_free_path_along_best_axis_1e-16_ohm_m2": 22.0, "resistivity_times_mean_free_path_along_worst_axis_1e-16_ohm_m2": 32.3}, "ground_state": {"method": "r²SCAN", "program": "dft", "energy_above_hull_meV_per_atom": 15, "magnetic_order": "none"}, "notes_on_the_results": {"notes": ["The plasma frequency is 3.45 eV along b, 3.09 along a and 2.84 along c, with a root mean square of 3.14. On their own k-mesh, these sums have 0.42 states per eV and atom at the Fermi level.", "The resistivity times λ is 22.0 × 10⁻¹⁶ Ω m² along b, 27.6 along a and 32.3 along c, with a harmonic mean of 26.6.", "The remaining notes are on the crystal's structure and ground state.", "Another structure of this formula, one from OQMD in space group P4/nmm, lies 8 meV per atom below the crystal."]}, "run_times": {"this_property": ["r²SCAN single point with band energies, 5 runs (12 atoms, 144 k-points): from 9 s (bands at 54 k-points) to 28 s (bands at 320 k-points) on 16 vCPUs (AMD EPYC), summing to 93 s.", "BoltzTraP2, band interpolation and Boltzmann transport, 3 runs (12 atoms, 6 bands): from 3 s (54 irreducible k-points) to 5 s (288 irreducible k-points) on 4 vCPUs, summing to 11 s.", "Together these used 26 vCPU-minutes."]}}